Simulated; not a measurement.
{"series": "Cu(P(CH3)3)(Cp)* → Cu(P(CH3)3)* + (Cp)* (Cp is cyclopentadienyl, C5H5) on θ-CuAl₂(001)", "what_changes": "the layer that covers the face", "about": "These values are gathered from the members' own records, and the series may have further members that aren't given here. A pair of members is compared in the methods that have both. The methods disagree on it if two put it in opposite orders, each by more than any stated margin, and it's otherwise too close to tell if one is within that margin. Signs are counted likewise. A percentage is null where the mean size is within the margin. Agreement between methods doesn't show that they're right.", "quantities": [{"quantity": "the top above the free molecule, in eV", "methods_and_checks": ["Plane-wave PAW DFT. rev-vdW-DF2 made the structures and vibrations, from starts that learned potentials proposed, and r²SCAN+rVV10, optB88-vdW and RPBE are single points on those structures. optB88-vdW is close kin to rev-vdW-DF2, so their agreement shows little. RPBE has no dispersion, so it binds large fragments too weakly, to the slab and to each other. A star marks what is adsorbed. Energies are electronic, with no zero-point energy unless they say so. PET-MAD ran with D3 dispersion. A covered cell keeps its whole layer, and no barrier to getting through that is counted. Against 15 barriers of small molecules on Ru, Rh, Ir and NiAl, derived from measurements (three are those of functionals that match molecular beams, one of them RPBE), the mean absolute error was 0.41 eV (46% of the mean size) in rev-vdW-DF2, 0.50 (55%) in r²SCAN+rVV10, 0.35 (39%) in optB88-vdW and 0.16 (18%) in RPBE. On average rev-vdW-DF2 put the 7 from the gas 0.56 eV (77%) too low, the 5 splittings on the surface 0.29 eV (31%) too low and the 3 recombinations 0.28 eV (22%) too high. In rev-vdW-DF2, 29 differences between them of over 0.2 eV (0.87 on average) were 58% off, and 86% had the right sign. So rev-vdW-DF2 missed our pass mark (0.2 eV and 25%, with differences under 50% off and 85% right in sign). RPBE met it. Trends between faces are barely tested. No measured case had a halogen, a precursor or a large ligand, or was on Mo or a silicide. That check is of clean faces. Among spectators only two values were checked, water's binding among O on Ru and CO's barrier to burning among O on Rh (with 0.44 of a layer, against the measured 0.5), and the mean absolute error was 0.18 eV (20% of the mean size) in rev-vdW-DF2, 0.33 (37%) in r²SCAN+rVV10, 0.18 (21%) in optB88-vdW and 0.27 (30%) in RPBE. These are too few for a pass."], "members": [{"member": "none", "rev-vdW-DF2": -1.73, "r²SCAN+rVV10": -1.72, "optB88-vdW": -1.91, "RPBE": -0.46}, {"member": "CH3CH(CH2)CH3*, 5 in the cell, or 2.7 a nm² (CH3CH(CH2)CH3 is isobutyl, C4H9)", "note": "Its own record lists doubts. ", "rev-vdW-DF2": -1.67, "r²SCAN+rVV10": -1.94, "optB88-vdW": -1.97, "RPBE": 1.18}, {"member": "(Cp)*, 6 in the cell, or 3.3 a nm² (Cp is cyclopentadienyl, C5H5)", "note": "Its own record lists doubts. ", "rev-vdW-DF2": -0.22, "r²SCAN+rVV10": -0.41, "optB88-vdW": -0.63, "RPBE": 2.34}, {"member": "C2H5*, 11 in the cell, or 6.0 a nm²", "note": "Its own record lists doubts. ", "rev-vdW-DF2": 1.52, "r²SCAN+rVV10": 1.05, "optB88-vdW": 1.31, "RPBE": 4.66}, {"member": "CH3*, 12 in the cell, or 6.6 a nm²", "note": "Its own record lists doubts. ", "rev-vdW-DF2": -0.11, "r²SCAN+rVV10": -0.35, "optB88-vdW": -0.26, "RPBE": 2.66}, {"member": "Al*, 29 in the cell, or 15.9 a nm²", "note": "The saddle's mode hardly changes the reacting Cu–C distance, so it's mainly another motion, such as a turn, a slide or an approach to the slab. Its own record lists doubts.", "r²SCAN+rVV10": -1.88, "optB88-vdW": -1.89, "RPBE": -0.41}, {"member": "H*, 30 in the cell, or 16.4 a nm²", "note": "Its own record lists doubts.", "rev-vdW-DF2": -0.61, "r²SCAN+rVV10": -0.86, "optB88-vdW": -0.78, "RPBE": 0.43}, {"member": "Cu*, 40 in the cell, or 21.9 a nm²", "note": "Its own record lists doubts. ", "rev-vdW-DF2": -2.6, "r²SCAN+rVV10": -3.1, "optB88-vdW": -2.74, "RPBE": -0.77}]}]}